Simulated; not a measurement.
{"guest": "Ir", "face": "Mo(100)", "about": "Ir in place of Mo, from the face inwards. That bears on whether it gathers at the face of a growing film of Mo, or is buried in it.", "method": "Plane-wave PAW DFT in VASP 6.6.1, with its usual datasets at 450 eV. rev-vdW-DF2 made the structures, from the proposals of the learned potential PET-MAD. RPBE, BEEF-vdW and r²SCAN+rVV10 are single points on those, with all lengths scaled to each one's own lattice. The face is an ideal one, in a small cell with no other defect, and energies are electronic unless they say otherwise. The slab is Mo56, 9.3 Å thick with its lowest 16 atoms held, in a cell of 0.79 nm² by 22.9 Å. Its k-mesh is 3×3 for structures and 4×4 shifted for energies, which are extrapolated from a Gaussian smearing of 0.2 eV, and have a dipole correction. The slab's runs have no spin, and each state was tested for a magnet from one start in rev-vdW-DF2. Against rev-vdW-DF2's, lengths are +0.9% in RPBE, +0.6% in BEEF-vdW, +0.0% in r²SCAN+rVV10. The guest is counted from solid Ir, and the atom that it replaces from solid Mo.", "search": "One Mo atom was replaced in each of 4 of its planes. At each site, PET-MAD relaxed 32 starts up to 1.5 Å off the site, and DFT the lowest one or two that stayed within 2.4 Å of it and left the other atoms on theirs. Any structure in which whole planes of the film had slid was set aside, even if lower, since these values are for the unfaulted film. The guest may be lower between the atoms, on top of the face, or where a neighbour has filled the site, none of which is sought here, and nor is any barrier.", "known_errors": ["Our check against measurements, mostly quoted ones, had only lone atoms in pure metals, with no halogen and only two on a lattice site. It added the interstitials' zero-point energies. For the deepest H's energy against the enthalpy of solution in the bulk, in 14 cases (H), rev-vdW-DF2 was off by a mean 0.11 eV (24% of their mean size), and by 21% in the changes between them, which met our mark. The first figure is 42% in RPBE, 52% in BEEF-vdW and 23% in r²SCAN+rVV10. For the face's state against the deepest, beside the enthalpy of segregation, in 15 cases (C, S, Si and H), rev-vdW-DF2 was off by a mean 0.29 eV (23% of their mean size), and by 56% in the changes between them, which missed our mark. The first figure is 25% in RPBE, 25% in BEEF-vdW and 30% in r²SCAN+rVV10. Those on a lattice site were off by 0.70 eV (50%) and 0.75 eV (79%), against measurements that we had marked beforehand as weak.", "In random samples, the differences between a case's states and tops moved by a mean 0.01 eV (1% of their mean size) and at most 0.10 eV, in 174 cases, with two more k-points each way in rev-vdW-DF2. Lone atoms' formation energies then moved by a mean 0.01 eV (1% of their mean size) and at most 0.14 eV, in 171 cases. The Bader charges' grid wasn't tested.", "Our DFT code, a second code with its own datasets, differed on the energies between states and tops by a mean 0.02 eV (1% of their mean size) and at most 0.14 eV, in 122 cases, and in r²SCAN+rVV10 by a mean 0.02 eV (1% of their mean size) and at most 0.15 eV, in 122 cases. It didn't repeat the formation energies.", "On lattice sites, a larger slab moved those differences in rev-vdW-DF2 by a mean 0.11 eV (13% of their mean size) and at most 0.53 eV, in 18 cases, and the formation energies by a mean 0.09 eV (5% of their mean size) and at most 0.59 eV, in 20 cases.", "Between the atoms, a larger slab moved those differences in rev-vdW-DF2 by a mean 0.08 eV (4% of their mean size) and at most 0.37 eV, in 9 cases, and the formation energies by a mean 0.05 eV (4% of their mean size) and at most 0.20 eV, in 9 cases.", "With three times the starts, on the same potential, 1 of 119 states and 1 of 15 tops were new or over 0.05 eV lower."], "sites": [{"site_under_the_outermost_atoms_Å": 0.0, "the_guest_lies": "in the site", "formation_energy_eV": {"rev-vdW-DF2": -1.04, "RPBE": -1.07, "BEEF-vdW": -1.08, "r²SCAN+rVV10": -0.99, "range": "0.09 eV, 9% of their mean size", "signs": "agree"}, "energy_over_that_at_4.6_Å_eV": {"rev-vdW-DF2": -1.1, "RPBE": -1.15, "BEEF-vdW": -1.17, "r²SCAN+rVV10": -1.04, "range": "0.13 eV, 12% of their mean size", "signs": "agree"}, "in_rev-vdW-DF2": {"move_off_the_site_Å": 0.25, "height_over_the_clean_face's_outermost_atoms_Å": -0.12, "nearest_neighbours_Å": {"Mo": [2.63, 2.63, 2.63, 2.63, 2.9, 3.04, 3.05, 3.05, 3.05]}, "bader_charge_e": -1.03, "largest_move_of_a_film_atom_Å": 0.3, "it_and_its_neighbours_Å": "Ir 0.00 0.00 -0.12; Mo 2.27 0.00 -1.44; Mo 0.00 2.27 -1.43; Mo 0.00 -2.27 -1.43; Mo -2.28 0.00 -1.43; Mo 0.00 0.00 -3.02; Mo -2.15 2.15 -0.04; Mo 2.15 2.15 -0.04; Mo -2.16 -2.16 -0.04; Mo 2.16 -2.16 -0.04"}}, {"site_under_the_outermost_atoms_Å": 1.4, "the_guest_lies": "in the site", "formation_energy_eV": {"rev-vdW-DF2": 0.2, "RPBE": 0.18, "BEEF-vdW": 0.22, "r²SCAN+rVV10": 0.2, "range": "0.04 eV, 20% of their mean size", "signs": "agree"}, "energy_over_that_at_4.6_Å_eV": {"rev-vdW-DF2": 0.14, "RPBE": 0.1, "BEEF-vdW": 0.14, "r²SCAN+rVV10": 0.16, "range": "0.06 eV, 44% of their mean size", "signs": "agree"}, "in_rev-vdW-DF2": {"move_off_the_site_Å": 0.3, "height_over_the_clean_face's_outermost_atoms_Å": -1.28, "nearest_neighbours_Å": {"Mo": [2.59, 2.65, 2.65, 2.67, 2.67, 2.82, 2.82, 2.94, 2.94, 3.03]}, "bader_charge_e": -1.12, "largest_move_of_a_film_atom_Å": 0.16, "it_and_its_neighbours_Å": "Ir 0.00 0.00 -1.28; Mo 2.29 0.00 -0.08; Mo 0.53 -2.26 -0.02; Mo 0.53 2.26 -0.01; Mo -1.99 0.00 -3.07; Mo -2.31 0.00 0.06; Mo 0.29 2.21 -3.02; Mo 0.29 -2.21 -3.02; Mo -1.93 2.21 -1.43; Mo -1.93 -2.21 -1.43; Mo 2.48 0.00 -3.02"}}, {"site_under_the_outermost_atoms_Å": 3.0, "the_guest_lies": "in the site", "formation_energy_eV": {"rev-vdW-DF2": 0.36, "RPBE": 0.34, "BEEF-vdW": 0.36, "r²SCAN+rVV10": 0.37, "range": "0.03 eV, 8% of their mean size", "signs": "agree"}, "energy_over_that_at_4.6_Å_eV": {"rev-vdW-DF2": 0.3, "RPBE": 0.26, "BEEF-vdW": 0.27, "r²SCAN+rVV10": 0.33, "range": "0.07 eV, 24% of their mean size", "signs": "agree"}, "in_rev-vdW-DF2": {"move_off_the_site_Å": 0.01, "height_over_the_clean_face's_outermost_atoms_Å": -3.04, "nearest_neighbours_Å": {"Mo": [2.73, 2.74, 2.74, 2.75, 2.76, 2.79, 2.8, 2.8, 2.93, 3.11, 3.11, 3.12, 3.13, 3.13]}, "bader_charge_e": -1.16, "largest_move_of_a_film_atom_Å": 0.21, "it_and_its_neighbours_Å": "Ir 0.00 0.00 -3.04; Mo 2.24 0.00 -4.60; Mo -0.01 2.25 -4.60; Mo -0.01 -2.25 -4.60; Mo -2.26 0.00 -4.61; Mo -2.23 0.00 -1.42; Mo 2.25 0.00 -1.39; Mo -0.01 -2.26 -1.39; Mo -0.01 2.26 -1.39; Mo 0.03 0.00 -0.11; Mo 2.19 2.21 -3.05; Mo 2.19 -2.21 -3.05; Mo -0.01 0.00 -6.16; Mo -2.22 2.21 -3.04; Mo -2.22 -2.21 -3.04"}}, {"site_under_the_outermost_atoms_Å": 4.6, "the_guest_lies": "in the site", "formation_energy_eV": {"rev-vdW-DF2": 0.06, "RPBE": 0.08, "BEEF-vdW": 0.08, "r²SCAN+rVV10": 0.04, "range": "0.04 eV, of values near zero", "signs": "agree"}, "in_rev-vdW-DF2": {"move_off_the_site_Å": 0.03, "height_over_the_clean_face's_outermost_atoms_Å": -4.62, "nearest_neighbours_Å": {"Mo": [2.76, 2.76, 2.76, 2.76, 2.77, 2.77, 2.78, 2.78, 3.11, 3.11, 3.11, 3.11, 3.11, 3.12]}, "bader_charge_e": -1.21, "largest_move_of_a_film_atom_Å": 0.06, "it_and_its_neighbours_Å": "Ir 0.00 0.00 -4.62; Mo 2.25 0.00 -6.21; Mo 0.00 -2.25 -6.21; Mo 0.00 2.25 -6.21; Mo -2.25 0.00 -6.21; Mo -2.25 0.00 -3.00; Mo 2.26 0.00 -3.01; Mo 0.00 -2.26 -3.01; Mo 0.00 2.26 -3.01; Mo 2.19 -2.20 -4.60; Mo 2.19 2.20 -4.60; Mo -2.20 -2.20 -4.60; Mo -2.20 2.20 -4.60; Mo 0.00 0.00 -7.73; Mo 0.02 0.00 -1.50"}}], "run_times": ["rev-vdW-DF2 single points on a crystal at several volumes in VASP, 2 runs (1 atoms): 353 to 359 s each on 16 vCPUs (AMD EPYC).", "RPBE single points on a crystal at several volumes in VASP, 2 runs (1 atoms): 25 to 35 s each on 16 vCPUs (AMD EPYC).", "BEEF-vdW single points on a crystal at several volumes in VASP, 2 runs (1 atoms): 226 to 420 s each on 16 vCPUs (AMD EPYC, Intel Xeon).", "r²SCAN+rVV10 single points on a crystal at several volumes in VASP, 2 runs (1 atoms): 80 to 94 s each on 16 vCPUs (AMD EPYC).", "a search with the learned potential PET-MAD, 5 runs (56 atoms): 55 to 83 s each on 16 vCPUs (AMD EPYC, Intel Xeon).", "rev-vdW-DF2 relaxation of a slab in VASP, with the learned potential PET-MAD choosing the steps, 8 runs (56 atoms): 1,560 to 3,651 s each on 16 vCPUs (AMD EPYC, Intel Xeon).", "rev-vdW-DF2 single point on a slab in VASP, with Bader's charges by critic2, 7 runs (56 atoms): 577 to 1,481 s each on 16 vCPUs (AMD EPYC, Intel Xeon).", "RPBE, BEEF-vdW and r²SCAN+rVV10 single points on a slab in VASP, 5 runs (56 atoms): 3,554 to 5,320 s each on 16 vCPUs (AMD EPYC).", "rev-vdW-DF2 test for spin in VASP, 5 runs (56 atoms): 2,607 to 15,751 s each on 16 vCPUs (AMD EPYC, Intel Xeon)."]}